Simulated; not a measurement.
{"formula": "Cs3TaTe2S2", "space_group": "Fmm2", "property": "spin–orbit splittings at the band edges", "method": {"name": "r²SCAN with spin–orbit coupling", "program": "dft", "known_error": "In our tests on 11 semiconductors with no atom heavier than tellurium, r²SCAN's split-off energies were typically 5% under the measured ones (in Carrier and Wei, arXiv:cond-mat/0403409), while its gaps are usually too narrow, and its spin splittings have had only one test against measurement (Sakano et al., arXiv:1205.3005)."}, "notes": ["The bands, and so the gap, were made self-consistent with spin–orbit coupling, with no atom moved.", "Coordinates of k are in the reciprocal axes of the conventional cell.", "The remaining notes are on the crystal's structure and ground state.", "The gap in r²SCAN+rVV10 is typically 20 to 30% too narrow, by our tests.", "With spin–orbit coupling a gap in r²SCAN+rVV10 is usually too narrow, so it needn't be nearer the real one than the gap without."], "values": {"r²SCAN_gap_without_the_coupling_eV": 2.28, "r²SCAN_gap_with_the_coupling_eV": 2.15, "valence_top_at": "near k = (0.17, 1, 0)", "conduction_bottom_at": "near k = (0, 0.04, 1)", "valence_spin_splitting_meV": 17, "valence_spin_splitting_coefficient_α_eV_Å": 0.1, "conduction_spin_splitting_meV": 10, "conduction_spin_splitting_coefficient_α_eV_Å": 0.25}, "structure": {"cell": {"a": 11.642, "b": 12.873, "c": 9.03}, "sites": [["Cs", "4a", 0, 0, 0], ["Cs", "8b", 0.25, 0.25, 0.1108], ["Ta", "4a", 0, 0, 0.525], ["Te", "8c", 0, 0.1711, 0.3613], ["S", "8d", 0.1564, 0, 0.6704]], "relaxed_in": "r²SCAN+rVV10", "starting_structure": "a guess, made by putting other elements into a structure that a learned potential had relaxed, and scaling its cell"}, "ground_state": {"method": "r²SCAN+rVV10", "program": "dft", "energy_above_hull_meV_per_atom": 40, "magnetic_order": "none"}, "notes_on_the_results": {"notes": ["Without the coupling, neither edge is a threefold level that lies clear of the other bands, so no split-off energy is given.", "Spins at the valence edge: the band's two branches lie 17 meV apart. The edge lies 0.090 Å⁻¹ from the zone-boundary point k = (0, 1, 0), where time reversal makes them meet, and 5.5 meV higher than the band there. Near that point they part by 2αk, with a linear coefficient α of 0.10 eV Å along [1 0 0] and next to nothing across it. The spins keep mostly to one axis, along [0 1 0]. Their component along it makes up 100% of their squared length, with each direction of k weighted by its splitting squared. Rashba's pattern makes up 46% of the spins' squared length, with the same weights.", "Spins at the conduction edge: the band's two branches lie 10 meV apart. The edge lies 0.020 Å⁻¹ from the zone-boundary point k = (0, 0, 1), where time reversal makes them meet, and 2.3 meV lower than the band there. Near that point they part by 2αk, with a linear coefficient α of 0.25 eV Å along [0 1 0] and next to nothing across it. The spins keep mostly to one axis, along [1 0 0]. Their component along it makes up 100% of their squared length, with each direction of k weighted by its splitting squared. Rashba's pattern makes up 54% of the spins' squared length, with the same weights."]}, "run_times": {"this_property": ["r²SCAN single point, 2 runs (8 atoms): 11 s (3×3×3 k-mesh) and 19 s (5×5×5 k-mesh) on 4 vCPUs (Intel Xeon).", "r²SCAN single point with band energies, 2 runs (8 atoms, 3×3×3 k-mesh): 11 s (bands at 8 k-points) and 26 s (bands at 52 k-points) on 4 vCPUs (Intel Xeon).", "r²SCAN+SOC single point with band energies (8 atoms, 3×3×3 k-mesh, with a search for the band edges over many further k-points): 33 s on 16 vCPUs (Intel Xeon).", "Together these used 13 vCPU-minutes."]}}